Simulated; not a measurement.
{"formula": "BaO", "space_group": "P6_3/mmc", "property": "point defect", "of": {"defect": "K on Ba's site"}, "method": {"name": "r²SCAN supercell at one k-point, searched from several starting structures in PBEsol, relaxed in VASP, given its energies by single points in our DFT code, corrected for its size, and set against HSE06's band edges", "program": "VASP 6.6.1 for the supercells' structures, with our DFT code for their energies, our DFT code for the band edges and the permittivity, and pydefect 0.10.1 for the correction", "known_error": "Twenty-four acceptors' levels were 0.26 eV from measured ones on average, and mostly too deep, and localised holes were up to 0.8 eV too deep; formation energies were 0.5 eV off for Schottky and Frenkel pairs, nearly all in halides, and a like calculation of neutral oxygen vacancies was 0.8 eV off. All those tests but the oxygen vacancies' had VASP's energies for the supercells, and not our DFT code's. The cells weren't relaxed again in our DFT code, which would usually change the energies only slightly. A capture's relaxation and emission peak are more sensitive to that."}, "notes": ["Charges from +1 to −1 were calculated, in a supercell of 48 atoms whose images lie 10.1 Å apart. There, at one mean-value k-point, away from Γ, VASP relaxed seven defect structures with PBEsol, and then, with r²SCAN, the best at each charge that the defect held. A relaxation stops, often at its first step in the second functional, once it is predicted to gain under 4 meV more in the first or 8 meV in the second, and that gain is counted. One that runs out of steps may have up to 50 meV left. The size correction (after Kumagai and Oba) uses a static permittivity of 16 to 38 by axis.", "The remaining notes are on the crystal's structure and ground state.", "A real form can lie above another if it is made at high pressure or temperature. DFT can also misrank two forms, as r²SCAN puts rutile above anatase, and hcp Co above bcc.", "The gap in r²SCAN is typically 20 to 30% too narrow, by our tests."], "caution": "Some of these results are doubtful; see the notes after them.", "values": {"host_band_gap_eV": 3.81, "stable_charges": [1, 0, -1], "transition_levels": [{"charges": "+1/0", "above_valence_band_eV": null, "below_conduction_band_eV": null}, {"charges": "0/-1", "above_valence_band_eV": null, "below_conduction_band_eV": null}], "formation_energy_with_fermi_level_at_valence_band_top_eV": {"+1": null, "0": 0.76, "-1": 1.25}, "formation_energy_with_fermi_level_in_mid_gap_eV": -0.65, "growth_for_these_energies": {"favours_the_defect": "most", "chemical_potentials_from_elements_at_0_K_eV": {"K": -1.26, "Ba": -4.39}, "in_equilibrium_with": ["solid K₂O₂ from the Materials Project"]}, "unpaired_electrons": {"+1": null, "0": 1, "-1": 0}, "capture_of_a_carrier": {"charge_before": 0, "captures": "electron", "zero_phonon_line_eV": 3.32, "relaxation_energy_eV": 0.72, "mean_phonon_energy_meV": 33, "huang_rhys_factor": 21.8, "classical_barrier_to_nonradiative_capture_eV": 2.36, "emission_peak_if_radiative_eV": 2.6, "emission_width_at_300_K_eV": 0.48}}, "structure": {"cell": {"a": 3.787, "c": 6.616}, "sites": [["Ba", "2c", "1/3", "2/3", 0.25], ["O", "2a", 0, 0, 0]], "relaxed_in": "r²SCAN", "starting_structure": "a calculated one from the Materials Project"}, "ground_state": {"method": "r²SCAN", "program": "our DFT code", "energy_above_hull_meV_per_atom": 15, "magnetic_order": "none"}, "notes_on_the_results": {"notes": ["Aligned by the mean electrostatic potential, HSE06's valence-band top lies 0.70 eV below r²SCAN's, and its conduction-band bottom 0.34 eV above r²SCAN's, whose gap is 2.77 eV with the supercell's settings. Unless it is said below, a deep level stays put while those edges move, so its depth changes by that edge's shift.", "The formation energies and levels are from single points in our DFT code with r²SCAN, at the same k-point, on the structures that VASP relaxed: the perfect cell's and the defect's at charges of +1 and −1, and also as the trapped hole distorts it. The elements' energies are our DFT code's too, as the chemical potentials are. The structures, the spins, the orbitals that decide which states count and the relaxation that follows a capture are VASP's. So are r²SCAN's own gap and band edges above, and the energy by which the perfect crystal traps a carrier, which therefore compares only roughly with the energies here.", "The level (+1/0) isn't settled, since if the localised hole comes out too deep, it comes out too near the valence band. At the level (0/−1) the hole is localised on a single O (one with 5 Ba and 1 K neighbours). Its energy is taken from the orbital that it empties, in the distorted cell with that orbital filled, since r²SCAN would spread it out, and moves with the valence-band top from r²SCAN to HSE06.", "At a charge of −1, it has 6 O at 2.84 Å, where Ba had 6 O at 2.74 Å. At a charge of +1, it has 6 O at 2.59 to 2.81 Å, where Ba had 6 O at 2.74 Å, and lies 0.3 Å off the site, and 2 O atoms have moved 0.9 Å off their sites. At a charge of 0 the defect has the localised hole. 54% of its orbital is on one O, with 26% in all on two more O nearby. The first O's 5 bonds to Ba, of 2.65 to 2.72 Å, lengthen by between 0.04 and 0.12 Å, and its bond to K, of 2.84 Å, lengthens by 0.02 Å. Farther out, one O at 3.28 Å moves most, by 0.19 Å inwards.", "At a charge of 0 the defect can capture an electron from the conduction-band bottom, which frees 3.32 eV. The atoms then move, by 2.6 amu^½ Å in mass-weighted distance, and give 0.72 eV to phonons, so the emission peaks at 2.60 eV. Of that relaxation, 0.35 eV is the correction for the cell's size, mostly for the ions' polarisation beyond it. The motion and its forces are only those within the cell. By the forces that set off that motion, the phonons' mean energy is 33 meV, and so the Huang–Rhys factor is 22. That makes the band 0.36 eV wide at half its height in the cold, and 0.48 eV at 300 K. The two states' parabolas cross 2.4 eV up, which is the classical barrier to capture without light. Any error in HSE06's gap passes into these energies. Stiff modes rule the phonons' mean energy, so the Huang–Rhys factor is a lower bound. In our tests in GaN, this method's emission peaks were 0.15 to 0.9 eV too low.", "By this method a hole also traps itself in the perfect crystal, by 0.19 eV, so no more than the rest of its depth binds it to the defect.", "O₂ is taken as no richer than at 1000 K and 1 bar, and all else is at 0 K. With the Fermi level less than 2.55 eV below the conduction-band bottom its energy is below zero, so it would form until it had pushed the Fermi level back.", "The charge 0 is stable by only 0.03 eV, which is within this method's error, so it may not be stable at all. This K has no valence electron left to give once the defect's charge is −1, so at +1 the further holes are on the host's atoms, some of which may have formed a new bond. Only the nearest neighbours are listed, so longer bonds may be left out. HSE06 often makes so wide a gap too narrow, by a few tenths of an eV or, in the widest, by over 2 eV, so levels may lie further from one edge or both than is given, and one just inside the true gap may be missed. The edges' error also passes into the formation energies of charged states, and of those with a shallow or localised carrier.", "With two or more holes, this defect may have a lower structure than the search found, since two O atoms can then bond, and not every pair was tried. So the values that this is likeliest to change aren't given, and the others are for the structures that were found.", "The remaining notes are on the crystal's structure and ground state.", "The crystal lies 15 meV per atom above another structure of this formula, a measured one (COD 9008599) in space group Fm-3m."]}, "run_times": {"this_property": ["Our DFT code, r²SCAN single point, 5 runs: from 4 s (4 atoms, 144 k-points) to 20 s (48 atoms, 1 k-point, charged cell) on 4 vCPUs (Intel Xeon), summing to 67 s.", "Our DFT code, HSE06 single point with band energies (4 atoms, 144 k-points, bands at 1 k-point): 7 s on 16 vCPUs (AMD EPYC).", "Our DFT code, r²SCAN single point with band energies, 2 runs (4 atoms, 320 k-points): 5 s (bands at 22 k-points) and 7 s (bands at 4 k-points) on 4 vCPUs (Intel Xeon).", "Our DFT code, r²SCAN DFPT Γ-point phonons, permittivity and Born charges with their ground state (4 atoms, 196 k-points, 196-point k-mesh for the density and further k-points of its own for the field's response): 15 s on 4 vCPUs (Intel Xeon 6975P-C).", "pydefect, finite-size charge corrections, 10 runs: 2 to 4 s each on 4 vCPUs (AMD EPYC), summing to 25 s.", "Its runs, timed or not, include those on the perfect crystal, and any on an element, but not those behind its hull of competing phases."]}}